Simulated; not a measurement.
{"formula": "CaNi4P2", "space_group": "R-3m", "property": "orbital make-up of the electronic states", "method": {"name": "r²SCAN, with Löwdin's projections of the states", "program": "our DFT code", "known_error": "In our tests on 61 crystals, our DFT code and VASP agreed within 0.05 eV on a centre and 1 point on a share nine times in ten, but another choice of orbitals often changes a share by 10 to 60% of itself, and typically moves a centre by 0.1 eV, or by 0.3 for an early metal's d and 0.7 for a metal's p."}, "notes": ["Our DFT code projects the states on free atoms' orbitals, made orthogonal by Löwdin's method, and our own script averages over energy, so counts and shares are approximate.", "A shell's centre is the mean energy of the middle 80% of its filled states, over all its element's atoms, and its marks are the means around their 10% and 90% points. Its count includes its share of the bonds, so a formally empty shell has one too.", "Energies are from the Fermi level, and states are counted down to −12 eV, or −17 for P 3p. A shell may have gaps between its marks, so its centre is a mean and needn't be a level. Weight in a distant band can pull a mark far out, and the centre too.", "Densities of states are of both spins, and are converged to about 5%, except beside narrow peaks and in dips. Those at the Fermi level are averaged over about 0.1 eV, so beside a steep edge they take in its tail.", "The rest of the states lies in shells that aren't named, such as most elements' outer s, or in no orbital, as between the atoms. Most metals' empty p shells aren't projected on, so their neighbours' counts and shares take in part of that weight.", "The empty d shell of Ca is projected on for the shares, and not for the counts.", "The d shell of Ca is wide enough to take in part of the neighbours' states, so its weight at the Fermi level can be too high."], "caution": "The crystal's structure or ground state is in some doubt; see the notes after the results.", "structure": {"cell": {"a": 3.838, "c": 22.387}, "sites": [["Ca", "3a", 0, 0, 0], ["Ni", "6c", 0, 0, 0.1417], ["Ni", "6c", 0, 0, 0.4313], ["P", "6c", 0, 0, 0.2413]], "relaxed_in": "r²SCAN", "starting_structure": "a calculated one from the Alexandria database"}, "values": {"filled_shells": {"Ni 3d": {"electrons_per_atom": 8.9, "centre_eV": -2.25, "lower_mark_eV": -4.4, "upper_mark_eV": -0.9}, "P 3p": {"electrons_per_atom": 4.1, "centre_eV": -4.91, "lower_mark_eV": -6.9, "upper_mark_eV": -1.3}}, "states_at_the_fermi_level_per_eV_per_atom": 0.57, "mean_states_per_eV_per_atom_in_ranges_from_the_fermi_level": {"−1.5 to 0 eV": 1.11, "−0.3 to 0 eV": 0.69, "0 to 0.3 eV": 0.64, "0 to 1.5 eV": 0.42}, "shares_at_the_fermi_level_percent": {"Ni 3d": 65, "P 3p": 19, "Ca 3d": 7, "the rest": 9}, "states_at_the_fermi_level_per_eV_per_atom_of_its_element": {"Ca 3d": 0.27, "Ni 3d": 0.65, "P 3p": 0.37}}, "ground_state": {"method": "r²SCAN", "program": "our DFT code", "energy_above_hull_meV_per_atom": 72, "magnetic_order": "ferromagnetic", "kind_of_order_is_decided_in_this_method": false}, "notes_on_the_results": {"notes": ["Within 1.5 eV of the Fermi level the density of states, per eV and atom and averaged over about 0.1 eV, is highest (2.73) at the lower end of that range. Within 1.5 eV of the Fermi level it is lowest (0.24) at the upper end of that range.", "The remaining notes are on the crystal's structure and ground state.", "Another structure of this formula, one from OQMD in space group P4_2/mnm, lies 55 meV per atom below the crystal.", "The magnetic order is undecided, since the lowest states are too close to rank with confidence. DFT often gives a metal weak moments that the real one lacks, so this one's may not be real."]}, "run_times": {"this_property": ["Our DFT code, r²SCAN single point with density of states, 4 runs (7 atoms, 20×20×20 k-mesh for the density of states, spin-polarised): from 70 s (11×11×11 k-mesh) to 2.4 min (16×16×16 k-mesh) on 16 vCPUs (Intel Xeon), summing to 7.0 min.", "Of these, the runs added for the analysis of the shells (methods run: r²SCAN) used 55 vCPU-minutes.", "Of these, the runs added for the analysis of the Fermi level (methods run: r²SCAN) used 57 vCPU-minutes.", "A calculation may also rest on runs that weren't added for it."]}}